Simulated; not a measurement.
{"formula": "Mg2FeTa2O8", "space_group": "C2/c", "property": "magnetic ground state among collinear orders", "method": {"name": "r²SCAN+U (U = 2.5 eV on Fe)", "program": "dft", "known_error": "On oxides and halides with a U in our tests, it told rightly whether a magnet has a net moment or is an antiferromagnet in 158 of 184, missed measured ordered moments by 0.3 μB on average, and gave an order to 10 of 11 that really have none. Its competing phases and elements may have used one too. Put on one zero, their energies agreed within 0.13 meV per atom in nine of ten, but about one magnetic run in fifty ended in another state."}, "notes": ["The moments are spins alone, and a site's is that within a sphere whose radius is about 0.4 of its atom's shortest bond.", "A label such as O1 counts that element's sites, in the structure's order.", "The values with spin–orbit coupling rest on a further run, with no atom moved and the spins started along c. All the others leave it out.", "In our tests on oxides, the gap in r²SCAN with a U missed measured ones by 0.5 eV on average, and was about as often too wide as too narrow."], "caution": "Some of these results are doubtful; see the notes after them.", "values": {"magnetic_order": "ferromagnetic", "kind_of_order_is_decided_in_this_method": false, "net_moment_μB_per_formula_unit": 4.0, "magnetisation_T": 0.32, "site_moments_μB": {"Fe": 3.44, "O1": 0.04}, "with_spin_orbit": {"sizes_of_spin_moments_μB": {"Fe": 3.43}, "net_spin_moment_μB_per_formula_unit": 4.0}, "without_it_on_the_same_k_points": {"sizes_of_spin_moments_μB": {"Fe": 3.44}, "net_spin_moment_μB_per_formula_unit": 4.0}, "list_of_orders": [{"order": "spins opposed in all of the Fe–Fe pairs at 3.14 Å and half at 9.92 Å", "energy_meV_per_magnetic_atom": -0.5}, {"order": "spins opposed in all of the Fe–Fe pairs at 3.14 Å and all at 9.92 Å", "energy_meV_per_magnetic_atom": -0.2}, {"order": "spins opposed in all of the Fe–Fe pairs at 3.14 Å and none at 9.92 Å", "energy_meV_per_magnetic_atom": -0.2}, {"order": "spins opposed in none of the Fe–Fe pairs at 3.14 Å and all at 9.92 Å", "energy_meV_per_magnetic_atom": 0.0}, {"order": "parallel spins", "energy_meV_per_magnetic_atom": 0}]}, "structure": {"cell": {"a": 19.076, "b": 5.981, "c": 5.134, "beta": 89.41}, "sites": [["Mg", "8f", 0.2284, 0.1411, 0.2539], ["Fe", "4e", 0, 0.1509, 0.25], ["Ta", "8f", 0.1169, 0.3348, 0.7603], ["O", "8f", 0.0599, 0.1277, 0.9188], ["O", "8f", 0.0726, 0.3923, 0.427], ["O", "8f", 0.1874, 0.3967, 0.0471], ["O", "8f", 0.1914, 0.146, 0.6198]], "relaxed_in": "r²SCAN+U (U = 2.5 eV on Fe)", "starting_structure": "a calculated one from the Materials Project"}, "ground_state": {"method": "r²SCAN+U", "program": "dft", "energy_above_hull_meV_per_atom": 12}, "notes_on_the_results": {"notes": ["By their coarse meshes of k-points, the list's energies can be several meV off.", "The lowest orders that were compared lie within 1 meV per magnetic atom of each other, so in this method the crystal would order only below about 10 K, if at all, unless other pairs of spins couple more strongly.", "The lowest calculated mixture of competing phases rests on the fitted energy of Fe, with which that metal's compounds are usually off by 0.1 eV for each of its atoms, and seldom by over 0.3. Alloys and other metal-rich compounds of Fe are left out in r²SCAN+U, and one of them might lower the mixture.", "The magnetic order is undecided, since the lowest states are too close to rank with confidence. One of them has opposed spins and no net moment, and the values are for another.", "No state is clearly lower than this one, of those found from ten collinear starts. The list's distances and energies, per Fe, are from rougher runs with fewer k-points, on the structure relaxed from parallel spins. With the full k-points, and relaxed only where that promised a gain, the best other state lies 0.5 meV per Fe lower. That is so slight that parallel spins are shown by convention. The gap depends on the order: in r²SCAN+U and on the same k-points, another state, with opposed spins and no net moment, has a gap that is 0.09 eV wider. The list leaves out further states, from 0.0 up.", "The electrons with a U may settle in several states, and this is the lowest that a search found in this cell. A run that starts from free atoms' orbitals, with high parallel spins, ends instead in another insulating state. That lies 7 meV per atom above the lowest state that a search of the orbitals finds, with both on a starting guess that a learned potential had relaxed and DFT hadn't."]}}